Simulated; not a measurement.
{"formula": "Sr3FeO4F", "space_group": "I4/mcm", "property": "band gap and magnetic moments under pressure", "method": {"name": "r²SCAN+U (U = 2.5 eV on Fe), from cells of slightly less and more volume with the shape and atoms relaxed, at 0 K", "program": "dft", "known_error": "In our tests of r²SCAN on nine mostly stiff crystals without moments, the gap's dE/d ln V was on average 1.0 eV from the measured one and its dE/dP 7 meV per GPa, though a soft crystal's error per GPa can be many times that, and those tests say nothing of a magnet's slopes."}, "notes": ["The remaining notes are on the crystal's structure and ground state.", "In our tests on oxides, the gap in r²SCAN with a U missed measured ones by 0.5 eV on average, and was about as often too wide as too narrow.", "r²SCAN+U can choose the wrong magnetic order, or give one to a crystal that really has none."], "caution": "Some of these results are doubtful; see the notes after them.", "values": {"gap_slope_with_pressure_meV_per_GPa": 1.0, "gap_slope_with_log_volume_eV": -0.09, "least_direct_gap_slope_with_log_volume_eV": -0.13, "log_moment_slope_with_log_volume": 0.05, "hydrostatic_bulk_modulus_GPa": 93.6}, "structure": {"cell": {"a": 6.775, "c": 11.459}, "sites": [["Sr", "4a", 0, 0, 0.25], ["Sr", "8h", 0.165, 0.665, 0], ["Fe", "4b", 0, 0.5, 0.25], ["O", "16l", 0.1495, 0.6495, 0.3564], ["F", "4c", 0, 0, 0]], "relaxed_in": "r²SCAN+U (U = 2.5 eV on Fe)", "starting_structure": "a guess, made by putting other elements into another crystal's structure, and relaxing or resizing it with learned potentials"}, "ground_state": {"method": "r²SCAN+U", "program": "dft", "energy_above_hull_meV_per_atom": 12, "band_gap_eV": 3.33, "magnetic_order": "antiferromagnetic"}, "notes_on_the_results": {"notes": ["With 2% less and more volume (steps of 0.02 in ln V), and the shape and atoms relaxed, in the same magnetic order, the pressure changes by +1.95 and −1.79 GPa, which is a bulk modulus of 93.6 GPa. Each 1% of volume changes a by 0.38% and c by 0.24%.", "The r²SCAN+U gap changes by +1 meV when squeezed and by −2 meV when stretched, so dE/d ln V is −0.09 eV and dE/dP is 1.0 meV per GPa.", "The least direct gap changes by +2 meV when squeezed and by −3 meV when stretched, so its dE/d ln V is −0.13 eV and its dE/dP is 1.4 meV per GPa.", "The integral of the spin density's size, which is 0.56 μB per atom, changes by −0.09% when squeezed and by +0.09% when stretched, so d ln m/d ln V is 0.05.", "A slope of under 1 eV in the volume is within the method's error, so even its sign is unsure."]}, "run_times": {"this_property": ["r²SCAN+U relaxation in a fixed cell, 5 runs (18 atoms, 144 k-points, spin-polarised): from 17 s (1 step) to 29 s (4 steps) on 16 vCPUs, summing to 2.0 min.", "r²SCAN+U single point with band energies, 3 runs (18 atoms, 144 k-points, bands at 32 k-points, spin-polarised): 19 to 23 s each on 16 vCPUs (AMD EPYC), summing to 61 s.", "Together these used 49 vCPU-minutes."]}}